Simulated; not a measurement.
{"formula": "Ag2NiGaF7", "space_group": "Imma", "property": "magnetic ordering temperature, exchange couplings and magnons", "method": {"name": "r²SCAN+U (U = 2.4 eV on Ni) fit to collinear orders' energies, with a classical Monte Carlo", "program": "The DFT code and UppASD 6.0.2", "known_error": "On oxides and fluorides with a U it was mostly too low, and came within a quarter of the measured ordering temperature for 7 of 9 in our first test but only 1 of 11 in a second, where it gave 0.1 to 2 times the measured one, and it was far too high for a ferromagnetic iodide."}, "notes": ["The couplings are from the energies of collinear orders, with the relaxed crystal held. 13 runs were made, in cells of up to 44 atoms. The k-meshes have 18 to 45 points.", "The magnons are from linear spin-wave theory without anisotropy.", "The Curie–Weiss temperature is much rougher than an ordering temperature, and can have the wrong sign where couplings compete.", "A coupling's neighbours are the number of such pairs that an atom of its first site has, on average.", "With the same couplings, quantum spins S would have mean-field and Curie–Weiss temperatures (S + 1)/S times as large as these classical ones.", "With a U the couplings and magnons may still be too strong. Classical spins order too low, which can hide that in the temperature.", "The remaining notes are on the crystal's structure and ground state.", "In our tests on five chlorides and bromides, the gap in r²SCAN with a U was up to 1.5 eV too narrow. We have tested no fluoride, whose gap may be several eV too narrow.", "r²SCAN+U can choose the wrong magnetic order, or give one to a crystal that really has none."], "structure": {"cell": {"a": 7.262, "b": 10.219, "c": 7.69}, "sites": [["Ag", "4a", 0, 0, 0], ["Ag", "4c", 0.25, 0.25, 0.25], ["Ni", "4d", 0.25, 0.25, 0.75], ["Ga", "4b", 0, 0, 0.5], ["F", "4e", 0, 0.25, 0.8535], ["F", "8h", 0, 0.0905, 0.2833], ["F", "16j", 0.1892, 0.114, 0.5714]], "relaxed_in": "r²SCAN+U (U = 2.4 eV on Ni)", "starting_structure": "a calculated one from the Materials Cloud three-dimensional crystals database, as copied in the data set Massive Atomic Diversity"}, "values": {"neel_temperature_K": 14, "mean_field_temperature_K": 30, "curie_weiss_temperature_K": -30, "model_keeps_the_order": true, "magnon_bandwidth_meV": 7.9, "fastest_magnon_speed_km_per_s": 4.0, "slowest_magnon_speed_km_per_s": 1.7, "mean_spins_with_what_they_induce_μB": {"Ni": 2.0}, "chief_couplings": [{"pair": "Ni–Ni", "distance_Å": 3.63, "neighbours": 2, "spins": "opposed", "J_meV": -3.36}, {"pair": "Ni–Ni", "distance_Å": 6.39, "neighbours": 4, "spins": "opposed", "J_meV": -0.27}, {"pair": "Ni–Ni", "distance_Å": 7.26, "neighbours": 2, "spins": "parallel", "J_meV": 0.01}, {"pair": "Ni–Ni", "distance_Å": 7.35, "neighbours": 8, "spins": "parallel", "J_meV": 0.0}]}, "ground_state": {"method": "r²SCAN+U", "program": "dft", "energy_above_hull_meV_per_atom": 2, "magnetic_order": "antiferromagnetic"}, "notes_on_the_results": {"notes": ["They are fitted to E = −Σ J e·e over pairs of unit vectors, so a positive J favours parallel spins. There are 5 couplings, out to 7.4 Å, which take in those of longer bonds. The fit misses the energies by 0.00 meV per spin, where those energies span 7.8 meV per spin.", "All of one atom's couplings add up to: Ni +7.78 meV. In such a sum each counts as positive where it favours this order. In the model, parallel spins lie 7.8 meV per spin above this order, with the structure held.", "In the model this order is stable against every small turn, so no spiral, canting or other order lies lower."]}, "run_times": {"this_property": ["r²SCAN+U single point, 12 runs (spin-polarised): from 20 s (22 atoms, 45 k-points) to 66 s (44 atoms, 18 k-points) on 16 vCPUs (AMD EPYC), summing to 9.7 min.", "r²SCAN+U single point (22 atoms, 45 k-points, spin-polarised): 41 s on 4 vCPUs (AMD EPYC).", "UppASD, classical Heisenberg Monte Carlo temperature scan with the model's ground state and spin waves (2 spins and 16 couplings per cell, supercells of some thousands of spins): 20 s on 16 vCPUs (AMD EPYC).", "Together these used 2.7 vCPU-hours."]}}